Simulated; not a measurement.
{"formula": "Tl2Zn(H2P2O7)2·2H2O", "space_group": "P-1", "property": "spin–orbit splittings at the band edges", "method": {"name": "r²SCAN with spin–orbit coupling", "program": "dft", "known_error": "In our tests on 11 semiconductors with no atom heavier than tellurium, r²SCAN's split-off energies were typically 5% under the measured ones (in Carrier and Wei, arXiv:cond-mat/0403409), while its gaps are usually too narrow, and its spin splittings have had only one test against measurement (Sakano et al., arXiv:1205.3005)."}, "notes": ["The bands, and so the gap, were made self-consistent with spin–orbit coupling, with no atom moved.", "The crystal has an inversion, which with time reversal keeps every level twofold, so no band's spins are split.", "Coordinates of k are in the reciprocal axes of the conventional cell.", "The remaining notes are on the crystal's structure and ground state.", "The gap in r²SCAN is typically 20 to 30% too narrow, by our tests.", "With spin–orbit coupling a gap in r²SCAN is usually too narrow, so it needn't be nearer the real one than the gap without."], "structure": {"cell": {"a": 6.94, "b": 7.408, "c": 7.652, "alpha": 81.05, "beta": 72.29, "gamma": 85.02}, "sites": [["Tl", "2i", 0.3945, 0.7758, 0.1995], ["Zn", "1a", 0, 0, 0], ["H", "2i", 0.1223, 0.1839, 0.6484], ["H", "2i", 0.1108, 0.3203, 0.7909], ["H", "2i", 0.2369, 0.4587, 0.0387], ["H", "2i", 0.4375, 0.2331, 0.4189], ["P", "2i", 0.163, 0.2288, 0.2602], ["P", "2i", 0.2521, 0.6944, 0.7456], ["O", "2i", 0.0497, 0.2122, 0.7735], ["O", "2i", 0.0755, 0.7376, 0.6457], ["O", "2i", 0.1937, 0.1078, 0.1118], ["O", "2i", 0.247, 0.1558, 0.4175], ["O", "2i", 0.2506, 0.4206, 0.1697], ["O", "2i", 0.2276, 0.5007, 0.8441], ["O", "2i", 0.2466, 0.8384, 0.8656], ["O", "2i", 0.4398, 0.7072, 0.5704]], "relaxed_in": "r²SCAN", "starting_structure": "a calculated one from the Materials Project"}, "values": {"r²SCAN_gap_without_the_coupling_eV": 5.52, "r²SCAN_gap_with_the_coupling_eV": 5.19, "valence_top_at": "near k = (−0.33, 0.48, 0.08)", "conduction_bottom_at": "near k = (−0.02, 0.44, 0.48)", "valence_spin_splitting_meV": 0, "valence_spin_splitting_coefficient_α_eV_Å": 0, "conduction_spin_splitting_meV": 0, "conduction_spin_splitting_coefficient_α_eV_Å": 0}, "ground_state": {"method": "r²SCAN", "program": "dft", "energy_above_hull_meV_per_atom": 0, "magnetic_order": "none"}, "notes_on_the_results": {"notes": ["Without the coupling, neither edge is a threefold level that lies clear of the other bands, so no split-off energy is given."]}, "run_times": {"this_property": ["r²SCAN+SOC single point with band energies (31 atoms, 36 k-points, with a search for the band edges over many further k-points): 30 s on 16 vCPUs (AMD EPYC)."]}}